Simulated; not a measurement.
{"formula": "Ba2CuAuSb2", "space_group": "P-6m2", "property": "relaxed structure and formation energy", "method": {"name": "r²SCAN+rVV10", "program": "dft", "known_error": "On compounds with a large volume per atom in our tests, it missed measured formation enthalpies by 0.06 eV per atom and volumes by 1.7% on average. Its competing phases and elements may have used one too. Put on one zero, their energies agreed within 0.13 meV per atom in nine of ten, but about one magnetic run in fifty ended in another state."}, "notes": ["A learned potential took the relaxation's first steps, and DFT finished it. No distortion of lower symmetry was looked for, except any that an order of spins or orbitals brings, so the crystal may be unstable against one.", "The values with spin–orbit coupling rest on a further run, with no atom moved. All the others leave it out.", "The hull is built from a list of measured and predicted phases of these elements, in the same method. Most of those were relaxed by a learned potential and then loosely by DFT, which in a few left the potential's cell as it was.", "In our tests the cohesive energies of 22 transition metals missed by 0.4 eV per atom on average, and a compound carries its elements' errors in proportion.", "A label such as Sb1 counts that element's sites, in the structure's order.", "The formation energy is relative to bcc Ba, fcc Cu, fcc Au and rhombohedral Sb.", "Our list of phases has no other structure of this formula, so none was compared."], "caution": "Some of these results are doubtful; see the notes after them.", "values": {"formation_energy_eV_per_atom": -0.938, "energy_above_hull_meV_per_atom": 11, "cohesive_energy_eV_per_atom": 3.94, "band_gap_eV": 0.0, "states_at_fermi_level_per_eV_per_atom": 0.05, "unenhanced_sommerfeld_coefficient_mJ_per_K2_per_mol_of_atoms": 0.11, "density_g_per_cm3": 7.23, "volume_Å3_per_atom": 29.81, "magnetic_order": "none", "formation_energy_with_spin_orbit_eV_per_atom": -0.941, "band_gap_with_spin_orbit_eV": 0.0, "states_at_fermi_level_with_spin_orbit_per_eV_per_atom": 0.02, "dimensions_of_bonding": 3, "is_polar": false, "nearest_neighbours_Å": {"Au–Sb": 2.71, "Cu–Sb": 2.71, "Ba–Cu": 3.58}, "neighbours": {"Ba": "3 Cu at 3.58 Å, 6 Sb (3 at 3.58 and 3 at 3.59 Å) and 3 Au at 3.59 Å", "Cu": "3 Sb at 2.71 Å and 6 Ba at 3.58 Å", "Au": "3 Sb at 2.71 Å and 6 Ba at 3.59 Å", "Sb1": "3 Au at 2.71 Å and 6 Ba at 3.59 Å", "Sb2": "3 Cu at 2.71 Å and 6 Ba at 3.58 Å"}, "lowest_mixture_of_other_formulas": [{"formula": "BaAuSb", "space_group": "P6_3/mmc", "share_of_atoms": 0.5, "formation_energy_eV_per_atom": -1.061, "structure_is_from": "the Materials Project"}, {"formula": "BaCuSb", "space_group": "P6_3/mmc", "share_of_atoms": 0.5, "formation_energy_eV_per_atom": -0.837, "structure_is_from": "the Materials Project"}], "energy_above_that_mixture_meV_per_atom": 11}, "structure": {"cell": {"a": 4.691, "c": 9.384}, "sites": [["Ba", "2g", 0, 0, 0.2487], ["Cu", "1c", "1/3", "2/3", 0], ["Au", "1f", "2/3", "1/3", 0.5], ["Sb", "1d", "1/3", "2/3", 0.5], ["Sb", "1e", "2/3", "1/3", 0]], "relaxed_in": "r²SCAN+rVV10", "before_relaxation": {"source": "a calculated one from the Open Quantum Materials Database", "space_group": "P3m1", "cell": {"a": 4.76, "c": 9.505}, "sites": [["Ba", "1a", 0, 0, 0], ["Ba", "1a", 0, 0, 0.4969], ["Cu", "1b", "1/3", "2/3", 0.2456], ["Au", "1c", "2/3", "1/3", 0.7452], ["Sb", "1b", "1/3", "2/3", 0.7507], ["Sb", "1c", "2/3", "1/3", 0.2497]]}}, "notes_on_the_results": {"notes": ["The states at the Fermi level are averaged over about 0.1 eV. Its bands overlap so little that this average may be what gives it most of them, so they and the Sommerfeld coefficient are only rough.", "The crystal's relaxation began in space group P3m1 with 6 atoms in the primitive cell, and ended within 0.03 Å of the higher symmetry of space group P-6m2.", "No lower state came from starting with parallel spins.", "It has no gap, as the valence and conduction bands overlap, by at least 0.20 eV.", "With spin–orbit coupling any gap is at most 0.01 eV.", "Its bands, in r²SCAN+rVV10, touch or overlap only slightly, and that functional can close a real gap."]}, "run_times": {"relaxation_and_ground_state": ["The learned potential PET-MAD, first guess at the structure, which DFT may not use (6 atoms): 7 s on 4 vCPUs (AMD EPYC).", "r²SCAN+rVV10 single point, 4 runs (6 atoms): from 11 s (243 k-points, light settings) to 19 s (243 k-points, spin-polarised, light settings) on 4 vCPUs (AMD EPYC), summing to 59 s.", "r²SCAN+rVV10 relaxation, 2 runs (6 atoms): 11 s (243 k-points, 6 steps) and 17 s (576 k-points, 4 steps) on 16 vCPUs (AMD EPYC).", "r²SCAN+rVV10 single point with band energies, 2 runs (6 atoms, 375 k-points): 17 s (bands at 153 k-points) and 21 s (bands at 536 k-points) on 16 vCPUs (AMD EPYC).", "r²SCAN+rVV10 single point with band energies, 2 runs (6 atoms, 375 k-points): 17 s (bands at 9 k-points) and 19 s (bands at 13 k-points) on 4 vCPUs (AMD EPYC).", "r²SCAN+rVV10 single point with density of states (6 atoms, 108 k-points, 864-point k-mesh for the density of states): 20 s on 4 vCPUs (AMD EPYC).", "r²SCAN+rVV10+SOC single point with density of states (6 atoms, 108 k-points, 864-point k-mesh for the density of states): 50 s on 16 vCPUs (AMD EPYC).", "r²SCAN+rVV10+SOC single point with band energies (6 atoms, 108 k-points, bands at 9 k-points): 11 s on 16 vCPUs (AMD EPYC).", "Together these used 42 vCPU-minutes."]}}